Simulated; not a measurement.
{"series": "A free film of antipolar orthorhombic (Pbca) HfO2 with (100) faces, 6 layers of cations thick, at its crystal's own lattice, with n × (O replaced by 2 F) on each face of the cell", "what_changes": "the number n", "about": "These values are gathered from the members' own records, and the series may have further members that aren't given here. A pair of members is compared in the methods that have both. The methods disagree on it if two put it in opposite orders, each by more than any stated margin, and it's otherwise too close to tell if one is within that margin. Signs are counted likewise. A percentage is null where the mean size is within the margin. Agreement between methods doesn't show that they're right.", "quantities": [{"quantity": "the mean surface energy of its two faces, against free HF and H2O at 0 K, in J/m²", "methods_and_checks": ["Single points, in VASP unless another code is named, on r²SCAN+rVV10 structures that the learned potential PET-MAD searched, at 0 K with static nuclei. One-shot HSE06 is HSE06's energy and levels on r²SCAN+rVV10's orbitals, without self-consistency. It hasn't been checked against measurements. A search with twice the effort, from another seed, found a lower form, by over 0.02 J/m², in 3 of 34 films with an ending or moved ions that keep their phase. The largest gain was 0.09 J/m², or 8% of their mean surface energy. The records give the forms so found, but a film with no such start may have missed as much."], "members": [{"member": "n = 1", "note": "The bare film that its change counts from is only metastable, 0.37 J/m² over one that has left the phase, in r²SCAN+rVV10.", "r²SCAN+rVV10": 0.676, "r²SCAN": 0.457, "PBEsol": 0.471, "LDA": 0.548, "one-shot HSE06": 0.431, "HSE06": 0.424}, {"member": "n = 2", "note": "It lies on another cut of the crystal than the one that breaks the fewest bonds, on which it ended higher or left its phase. Like films may lie on either cut, and a difference between them can be mainly due to that. The bare film that its change counts from lies on another cut of the crystal, so that change includes rearranging the film from one cut to the other. The bare film that its change counts from is only metastable, 0.37 J/m² over one that has left the phase, in r²SCAN+rVV10.", "r²SCAN+rVV10": -1.284, "r²SCAN": -1.443, "PBEsol": -1.188, "LDA": -1.347, "one-shot HSE06": -1.289, "HSE06": -1.292}], "agreement": {"margin": 0.02, "all methods": {"on_each_member's_sign": {"agree": 2, "disagree": 0}, "on_each_pair's_order": {"agree": 1, "disagree": 0}}, "r²SCAN against r²SCAN+rVV10": {"on_each_member's_sign": {"agree": 2, "disagree": 0}, "on_each_pair's_order": {"agree": 1, "disagree": 0}, "mean_difference": -0.189, "mean_absolute_difference_as_percent_of_the_mean_size": 19.3, "mean_absolute_difference_in_changes_between_members_as_percent_of_their_mean_size": 3.1}, "PBEsol against r²SCAN+rVV10": {"on_each_member's_sign": {"agree": 2, "disagree": 0}, "on_each_pair's_order": {"agree": 1, "disagree": 0}, "mean_difference": -0.0545, "mean_absolute_difference_as_percent_of_the_mean_size": 15.4, "mean_absolute_difference_in_changes_between_members_as_percent_of_their_mean_size": 15.4}, "LDA against r²SCAN+rVV10": {"on_each_member's_sign": {"agree": 2, "disagree": 0}, "on_each_pair's_order": {"agree": 1, "disagree": 0}, "mean_difference": -0.0955, "mean_absolute_difference_as_percent_of_the_mean_size": 9.7, "mean_absolute_difference_in_changes_between_members_as_percent_of_their_mean_size": 3.3}, "one-shot HSE06 against r²SCAN+rVV10": {"on_each_member's_sign": {"agree": 2, "disagree": 0}, "on_each_pair's_order": {"agree": 1, "disagree": 0}, "mean_difference": -0.125, "mean_absolute_difference_as_percent_of_the_mean_size": 12.8, "mean_absolute_difference_in_changes_between_members_as_percent_of_their_mean_size": 12.2}, "HSE06 against r²SCAN+rVV10": {"on_each_member's_sign": {"agree": 2, "disagree": 0}, "on_each_pair's_order": {"agree": 1, "disagree": 0}, "mean_difference": -0.13, "mean_absolute_difference_as_percent_of_the_mean_size": 13.3, "mean_absolute_difference_in_changes_between_members_as_percent_of_their_mean_size": 12.4}}}, {"quantity": "the film's energy over the compound's usual crystal, against free HF and H2O at 0 K, in meV per cation", "methods_and_checks": ["Single points, in VASP unless another code is named, on r²SCAN+rVV10 structures that the learned potential PET-MAD searched, at 0 K with static nuclei. One-shot HSE06 is HSE06's energy and levels on r²SCAN+rVV10's orbitals, without self-consistency. It hasn't been checked against measurements. A search with twice the effort, from another seed, found a lower form, by over 0.02 J/m², in 3 of 34 films with an ending or moved ions that keep their phase. The largest gain was 0.09 J/m², or 8% of their mean surface energy. The records give the forms so found, but a film with no such start may have missed as much."], "members": [{"member": "n = 1", "note": "The bare film that its change counts from is only metastable, 0.37 J/m² over one that has left the phase, in r²SCAN+rVV10.", "r²SCAN+rVV10": 208.9, "r²SCAN": 169.0, "PBEsol": 171.0, "LDA": 178.9, "one-shot HSE06": 174.7, "HSE06": 173.8}, {"member": "n = 2", "note": "It lies on another cut of the crystal than the one that breaks the fewest bonds, on which it ended higher or left its phase. Like films may lie on either cut, and a difference between them can be mainly due to that. The bare film that its change counts from lies on another cut of the crystal, so that change includes rearranging the film from one cut to the other. The bare film that its change counts from is only metastable, 0.37 J/m² over one that has left the phase, in r²SCAN+rVV10.", "r²SCAN+rVV10": -327.3, "r²SCAN": -350.6, "PBEsol": -282.7, "LDA": -339.6, "one-shot HSE06": -295.5, "HSE06": -295.4}], "agreement": {"margin": 3.0, "all methods": {"on_each_member's_sign": {"agree": 2, "disagree": 0}, "on_each_pair's_order": {"agree": 1, "disagree": 0}}, "r²SCAN against r²SCAN+rVV10": {"on_each_member's_sign": {"agree": 2, "disagree": 0}, "on_each_pair's_order": {"agree": 1, "disagree": 0}, "mean_difference": -31.6, "mean_absolute_difference_as_percent_of_the_mean_size": 11.8, "mean_absolute_difference_in_changes_between_members_as_percent_of_their_mean_size": 3.1}, "PBEsol against r²SCAN+rVV10": {"on_each_member's_sign": {"agree": 2, "disagree": 0}, "on_each_pair's_order": {"agree": 1, "disagree": 0}, "mean_difference": 3.35, "mean_absolute_difference_as_percent_of_the_mean_size": 15.4, "mean_absolute_difference_in_changes_between_members_as_percent_of_their_mean_size": 15.4}, "LDA against r²SCAN+rVV10": {"on_each_member's_sign": {"agree": 2, "disagree": 0}, "on_each_pair's_order": {"agree": 1, "disagree": 0}, "mean_difference": -21.2, "mean_absolute_difference_as_percent_of_the_mean_size": 7.9, "mean_absolute_difference_in_changes_between_members_as_percent_of_their_mean_size": 3.3}, "one-shot HSE06 against r²SCAN+rVV10": {"on_each_member's_sign": {"agree": 2, "disagree": 0}, "on_each_pair's_order": {"agree": 1, "disagree": 0}, "mean_difference": -1.2, "mean_absolute_difference_as_percent_of_the_mean_size": 12.3, "mean_absolute_difference_in_changes_between_members_as_percent_of_their_mean_size": 12.3}, "HSE06 against r²SCAN+rVV10": {"on_each_member's_sign": {"agree": 2, "disagree": 0}, "on_each_pair's_order": {"agree": 1, "disagree": 0}, "mean_difference": -1.6, "mean_absolute_difference_as_percent_of_the_mean_size": 12.5, "mean_absolute_difference_in_changes_between_members_as_percent_of_their_mean_size": 12.5}}}, {"quantity": "the film's gap, in eV", "methods_and_checks": ["Single points, in VASP unless another code is named, on r²SCAN+rVV10 structures that the learned potential PET-MAD searched, at 0 K with static nuclei. One-shot HSE06 is HSE06's energy and levels on r²SCAN+rVV10's orbitals, without self-consistency. The crystals' ionisation energies in HSE06, one-shot or self-consistent, against 9 from photoemission on oxides and GaN: 7% off on average (our mark is 10%), and 3 are too large in size; the changes between them are 71% off (mark 50%), and 24 of 27 go the right way. This missed our marks. A search with twice the effort, from another seed, found a lower form, by over 0.02 J/m², in 3 of 34 films with an ending or moved ions that keep their phase. The largest gain was 0.09 J/m², or 8% of their mean surface energy. The records give the forms so found, but a film with no such start may have missed as much. One-shot gaps are wider than self-consistent ones by 10% in TiO2, 32% in CeO2, and within 5% of them in our other compounds that had both."], "members": [{"member": "n = 1", "note": "The bare film that its change counts from is only metastable, 0.37 J/m² over one that has left the phase, in r²SCAN+rVV10.", "r²SCAN+rVV10": 4.84, "one-shot HSE06": 6.12, "HSE06": 5.99}, {"member": "n = 2", "note": "It lies on another cut of the crystal than the one that breaks the fewest bonds, on which it ended higher or left its phase. Like films may lie on either cut, and a difference between them can be mainly due to that. The bare film that its change counts from lies on another cut of the crystal, so that change includes rearranging the film from one cut to the other. The bare film that its change counts from is only metastable, 0.37 J/m² over one that has left the phase, in r²SCAN+rVV10.", "r²SCAN+rVV10": 4.99, "one-shot HSE06": 6.27, "HSE06": 6.17}], "agreement": {"margin": 0.05, "all methods": {"on_each_member's_sign": {"agree": 2, "disagree": 0}, "on_each_pair's_order": {"agree": 1, "disagree": 0}}, "one-shot HSE06 against r²SCAN+rVV10": {"on_each_member's_sign": {"agree": 2, "disagree": 0}, "on_each_pair's_order": {"agree": 1, "disagree": 0}, "mean_difference": 1.28, "mean_absolute_difference_as_percent_of_the_mean_size": 26.0, "mean_absolute_difference_in_changes_between_members_as_percent_of_their_mean_size": 0.0}, "HSE06 against r²SCAN+rVV10": {"on_each_member's_sign": {"agree": 2, "disagree": 0}, "on_each_pair's_order": {"agree": 1, "disagree": 0}, "mean_difference": 1.17, "mean_absolute_difference_as_percent_of_the_mean_size": 23.7, "mean_absolute_difference_in_changes_between_members_as_percent_of_their_mean_size": 20.0}}}, {"quantity": "the crystal's ionisation energy through the film's faces, as their mean, in eV", "methods_and_checks": ["Single points, in VASP unless another code is named, on r²SCAN+rVV10 structures that the learned potential PET-MAD searched, at 0 K with static nuclei. One-shot HSE06 is HSE06's energy and levels on r²SCAN+rVV10's orbitals, without self-consistency. The crystals' ionisation energies in HSE06, one-shot or self-consistent, against 9 from photoemission on oxides and GaN: 7% off on average (our mark is 10%), and 3 are too large in size; the changes between them are 71% off (mark 50%), and 24 of 27 go the right way. This missed our marks. A search with twice the effort, from another seed, found a lower form, by over 0.02 J/m², in 3 of 34 films with an ending or moved ions that keep their phase. The largest gain was 0.09 J/m², or 8% of their mean surface energy. The records give the forms so found, but a film with no such start may have missed as much. One-shot gaps are wider than self-consistent ones by 10% in TiO2, 32% in CeO2, and within 5% of them in our other compounds that had both."], "members": [{"member": "n = 1", "note": "The bare film that its change counts from is only metastable, 0.37 J/m² over one that has left the phase, in r²SCAN+rVV10.", "r²SCAN+rVV10": 9.21, "one-shot HSE06": 9.97, "HSE06": 10.06}, {"member": "n = 2", "note": "It lies on another cut of the crystal than the one that breaks the fewest bonds, on which it ended higher or left its phase. Like films may lie on either cut, and a difference between them can be mainly due to that. The bare film that its change counts from lies on another cut of the crystal, so that change includes rearranging the film from one cut to the other. The bare film that its change counts from is only metastable, 0.37 J/m² over one that has left the phase, in r²SCAN+rVV10.", "r²SCAN+rVV10": 8.21, "one-shot HSE06": 8.97, "HSE06": 9.03}], "agreement": {"margin": 0.05, "all methods": {"on_each_member's_sign": {"agree": 2, "disagree": 0}, "on_each_pair's_order": {"agree": 1, "disagree": 0}}, "one-shot HSE06 against r²SCAN+rVV10": {"on_each_member's_sign": {"agree": 2, "disagree": 0}, "on_each_pair's_order": {"agree": 1, "disagree": 0}, "mean_difference": 0.76, "mean_absolute_difference_as_percent_of_the_mean_size": 8.7, "mean_absolute_difference_in_changes_between_members_as_percent_of_their_mean_size": 0.0}, "HSE06 against r²SCAN+rVV10": {"on_each_member's_sign": {"agree": 2, "disagree": 0}, "on_each_pair's_order": {"agree": 1, "disagree": 0}, "mean_difference": 0.835, "mean_absolute_difference_as_percent_of_the_mean_size": 9.6, "mean_absolute_difference_in_changes_between_members_as_percent_of_their_mean_size": 3.0}}}, {"quantity": "the energy of the change from the bare film, against free HF and H2O at 0 K, in eV for each (O replaced by 2 F)", "methods_and_checks": ["Single points, in VASP unless another code is named, on r²SCAN+rVV10 structures that the learned potential PET-MAD searched, at 0 K with static nuclei. One-shot HSE06 is HSE06's energy and levels on r²SCAN+rVV10's orbitals, without self-consistency. It hasn't been checked against measurements. A search with twice the effort, from another seed, found a lower form, by over 0.02 J/m², in 3 of 34 films with an ending or moved ions that keep their phase. The largest gain was 0.09 J/m², or 8% of their mean surface energy. The records give the forms so found, but a film with no such start may have missed as much."], "members": [{"member": "n = 1", "note": "The bare film that its change counts from is only metastable, 0.37 J/m² over one that has left the phase, in r²SCAN+rVV10.", "r²SCAN+rVV10": -2.781, "r²SCAN": -2.717, "PBEsol": -2.425, "LDA": -2.658, "one-shot HSE06": -2.506, "HSE06": -2.506}, {"member": "n = 2", "note": "It lies on another cut of the crystal than the one that breaks the fewest bonds, on which it ended higher or left its phase. Like films may lie on either cut, and a difference between them can be mainly due to that. The bare film that its change counts from lies on another cut of the crystal, so that change includes rearranging the film from one cut to the other. The bare film that its change counts from is only metastable, 0.37 J/m² over one that has left the phase, in r²SCAN+rVV10.", "r²SCAN+rVV10": -2.999, "r²SCAN": -2.917, "PBEsol": -2.574, "LDA": -2.885, "one-shot HSE06": -2.664, "HSE06": -2.661}], "agreement": {"margin": 0.03, "all methods": {"on_each_member's_sign": {"agree": 2, "disagree": 0}, "on_each_pair's_order": {"agree": 1, "disagree": 0}}, "r²SCAN against r²SCAN+rVV10": {"on_each_member's_sign": {"agree": 2, "disagree": 0}, "on_each_pair's_order": {"agree": 1, "disagree": 0}, "mean_difference": 0.073, "mean_absolute_difference_as_percent_of_the_mean_size": 2.5, "mean_absolute_difference_in_changes_between_members_as_percent_of_their_mean_size": 8.3}, "PBEsol against r²SCAN+rVV10": {"on_each_member's_sign": {"agree": 2, "disagree": 0}, "on_each_pair's_order": {"agree": 1, "disagree": 0}, "mean_difference": 0.391, "mean_absolute_difference_as_percent_of_the_mean_size": 13.5, "mean_absolute_difference_in_changes_between_members_as_percent_of_their_mean_size": 31.7}, "LDA against r²SCAN+rVV10": {"on_each_member's_sign": {"agree": 2, "disagree": 0}, "on_each_pair's_order": {"agree": 1, "disagree": 0}, "mean_difference": 0.119, "mean_absolute_difference_as_percent_of_the_mean_size": 4.1, "mean_absolute_difference_in_changes_between_members_as_percent_of_their_mean_size": 4.1}, "one-shot HSE06 against r²SCAN+rVV10": {"on_each_member's_sign": {"agree": 2, "disagree": 0}, "on_each_pair's_order": {"agree": 1, "disagree": 0}, "mean_difference": 0.305, "mean_absolute_difference_as_percent_of_the_mean_size": 10.6, "mean_absolute_difference_in_changes_between_members_as_percent_of_their_mean_size": 27.5}, "HSE06 against r²SCAN+rVV10": {"on_each_member's_sign": {"agree": 2, "disagree": 0}, "on_each_pair's_order": {"agree": 1, "disagree": 0}, "mean_difference": 0.307, "mean_absolute_difference_as_percent_of_the_mean_size": 10.6, "mean_absolute_difference_in_changes_between_members_as_percent_of_their_mean_size": 28.9}}}, {"quantity": "the mean surface stress, in N/m", "methods_and_checks": ["Single points, in VASP unless another code is named, on r²SCAN+rVV10 structures that the learned potential PET-MAD searched, at 0 K with static nuclei. One-shot HSE06 is HSE06's energy and levels on r²SCAN+rVV10's orbitals, without self-consistency. It hasn't been checked against measurements. A search with twice the effort, from another seed, found a lower form, by over 0.02 J/m², in 3 of 34 films with an ending or moved ions that keep their phase. The largest gain was 0.09 J/m², or 8% of their mean surface energy. The records give the forms so found, but a film with no such start may have missed as much."], "members": [{"member": "n = 1", "note": "The bare film that its change counts from is only metastable, 0.37 J/m² over one that has left the phase, in r²SCAN+rVV10.", "r²SCAN+rVV10": -0.43}, {"member": "n = 2", "note": "It lies on another cut of the crystal than the one that breaks the fewest bonds, on which it ended higher or left its phase. Like films may lie on either cut, and a difference between them can be mainly due to that. The bare film that its change counts from lies on another cut of the crystal, so that change includes rearranging the film from one cut to the other. The bare film that its change counts from is only metastable, 0.37 J/m² over one that has left the phase, in r²SCAN+rVV10.", "r²SCAN+rVV10": 0.58}]}]}